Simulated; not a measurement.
{"formula": "VSn", "space_group": "P6/mmm", "property": "relaxed structure and formation energy", "method": {"name": "r²SCAN", "program": "dft", "known_error": "On magnetic metals in our tests, it missed measured formation enthalpies by 0.08 eV per atom and volumes by 2% on average. Its competing phases and elements may have used any of our builds. Put on one zero, their energies agreed within 0.13 meV per atom in nine of ten, but about one magnetic run in fifty ended in another state."}, "notes": ["A learned potential took the relaxation's first steps, and DFT finished it. No distortion of lower symmetry was looked for, except any that an order of spins or orbitals brings, so the crystal may be unstable against one.", "The values with spin–orbit coupling rest on a further run, with no atom moved and the spins started along c. All the others leave it out.", "The hull is built from a list of measured and predicted phases of these elements, in the same method. Most of those were relaxed by a learned potential and then loosely by DFT, which in a few left the potential's cell as it was.", "In our tests the cohesive energies of 22 transition metals missed by 0.4 eV per atom on average, and a compound carries its elements' errors in proportion.", "The states at the Fermi level are averaged over about 0.1 eV.", "A label such as Sn1 counts that element's sites, in the structure's order.", "The formation energy is relative to bcc V and grey Sn.", "r²SCAN puts grey tin, the reference for Sn, about 0.1 eV per atom too far below white tin, the metal (against the real difference in Mehl et al., arXiv:2010.07168). So a metal's formation energy can be about 0.1 eV too high for each Sn atom, as our fit to measured intermetallics also finds, with a wide scatter. That changes its energy above the hull only where elemental Sn is a competing phase.", "A non-collinear magnetic order, of which none was calculated, may be lower.", "r²SCAN can give a metal moments that are too large, or that the real one lacks, and can choose the wrong order.", "r²SCAN's large moments on V made several metals' volumes over 5% too large in our tests."], "caution": "Some of these results are doubtful; see the notes after them.", "values": {"formation_energy_eV_per_atom": -0.12, "energy_above_hull_meV_per_atom": 7, "cohesive_energy_eV_per_atom": 4.09, "band_gap_eV": 0.0, "states_at_fermi_level_per_eV_per_atom": 0.4, "unenhanced_sommerfeld_coefficient_mJ_per_K2_per_mol_of_atoms": 0.94, "density_g_per_cm3": 6.88, "volume_Å3_per_atom": 20.48, "magnetic_order": "ferrimagnetic", "kind_of_order_is_decided_in_this_method": true, "net_moment_μB_per_formula_unit": 0.43, "formation_energy_with_spin_orbit_eV_per_atom": -0.12, "band_gap_with_spin_orbit_eV": 0.0, "states_at_fermi_level_with_spin_orbit_per_eV_per_atom": 0.41, "dimensions_of_bonding": 3, "is_polar": false, "nearest_neighbours_Å": {"V–Sn": 2.76, "V–V": 2.76}, "neighbours": {"V": "4 V at 2.76 Å and 6 Sn (2 at 2.76 and 4 at 2.83 Å)", "Sn1": "6 V at 2.76 Å", "Sn2": "6 V at 2.83 Å and 3 Sn at 3.18 Å"}, "lowest_mixture_of_other_formulas": [{"formula": "V2Sn", "space_group": "I4/mmm", "share_of_atoms": 0.75, "formation_energy_eV_per_atom": -0.17, "structure_is_from": "OQMD"}, {"formula": "Sn", "share_of_atoms": 0.25}], "energy_above_that_mixture_meV_per_atom": 7}, "structure": {"cell": {"a": 5.512, "c": 4.671}, "sites": [["V", "3f", 0.5, 0, 0], ["Sn", "1a", 0, 0, 0], ["Sn", "2d", "1/3", "2/3", 0.5]], "relaxed_in": "r²SCAN", "before_relaxation": {"source": "a guess, made by putting other elements into another crystal's structure, and relaxing or resizing it with learned potentials", "space_group": "P6/mmm", "cell": {"a": 5.433, "c": 4.648}, "sites": [["V", "3f", 0.5, 0, 0], ["Sn", "1a", 0, 0, 0], ["Sn", "2d", "1/3", "2/3", 0.5]]}}, "notes_on_the_results": {"notes": ["Learned potentials relaxed some other structures of this formula and put them higher, and DFT didn't calculate them. The nearest is in space group I4/mmm, and is estimated to lie about 85 meV per atom higher.", "The relaxed crystal is itself among the listed phases, one built by analogy with a form of CoSn.", "In its magnetic order, a distortion strains the crystal by up to 0.7%, which is averaged out in the structure that is given."]}, "run_times": {"relaxation_and_ground_state": ["The learned potential PET-OMat, first guess at the structure, which DFT may not use (6 atoms): 9 s on 4 vCPUs (Intel Xeon).", "r²SCAN single point, 10 runs: from 5 s (6 atoms, 392 k-points, light settings) to 18 s (6 atoms, 756 k-points, spin-polarised) on 4 vCPUs (AMD EPYC), summing to 1.7 min.", "r²SCAN single point, 3 runs (12 atoms, spin-polarised, light settings): from 7 s (196 k-points) to 14 s (192 k-points) on 16 vCPUs (AMD EPYC), summing to 31 s.", "r²SCAN relaxation, 4 runs (spin-polarised): from 7 s (6 atoms, 392 k-points, 5 steps) to 36 s (12 atoms, 180 k-points, 10 steps) on 16 vCPUs (AMD EPYC), summing to 64 s.", "r²SCAN single point (6 atoms, 80 k-points, spin-polarised): 21 s on 4 vCPUs (AMD EPYC).", "r²SCAN single point with band energies (6 atoms, 756 k-points, bands at 283 k-points, spin-polarised): 18 s on 16 vCPUs (AMD EPYC).", "r²SCAN single point with density of states (6 atoms, 162 k-points, 1,296-point k-mesh for the density of states, spin-polarised): 10 s on 16 vCPUs (AMD EPYC).", "r²SCAN+SOC single point with density of states (6 atoms, 162 k-points, 1,296-point k-mesh for the density of states): 26 s on 16 vCPUs (AMD EPYC).", "Together these used 49 vCPU-minutes."]}}